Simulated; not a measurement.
{"formula": "ZnAl2SiO6", "space_group": "C2/c", "property": "refractive index and optical absorption", "method": {"name": "r²SCAN by independent particles, moved to HSE06's gap, without excitons, local fields, phonons or spin–orbit coupling", "program": "dft", "known_error": "In our tests on 54 crystals with direct gaps over 1.2 eV, it missed the refractive index measured below the gap by 3% on average, while Abbe numbers were about a quarter too high, and absorption near the edge was often only half the measured."}, "notes": ["The remaining notes are on the crystal's structure and ground state.", "The gap in r²SCAN is typically 20 to 30% too narrow, by our tests."], "structure": {"cell": {"a": 10.868, "b": 11.058, "c": 5.59, "beta": 120.1}, "sites": [["Zn", "4e", 0, 0.1268, 0.25], ["Al", "8f", 0.2206, 0.0802, 0.1614], ["Si", "4e", 0, 0.7224, 0.25], ["O", "8f", 0.0774, 0.189, 0.0237], ["O", "8f", 0.1176, 0.3537, 0.7257], ["O", "8f", 0.1794, 0.0314, 0.4126]], "relaxed_in": "r²SCAN", "starting_structure": "a calculated one from the Alexandria database"}, "values": {"refractive_index_at_long_wavelengths": 1.52, "electronic_permittivity": 2.31, "refractive_index_at_589_nm": 1.53, "refractive_index_at_589_nm_by_polarisation": {"at 41° from c": 1.51, "along b": 1.52, "at 11° from a": 1.56}, "birefringence_at_long_wavelengths": 0.048, "birefringence_at_589_nm": 0.049, "abbe_number": 65, "onset_of_direct_absorption_at_1_per_μm_eV": 6.48, "onset_above_band_gap_eV": 0.79, "onset_of_direct_absorption_at_10_per_μm_eV": 7.22, "direct_absorption_at_589_nm_per_μm": 0, "efficiency_of_an_ideal_solar_cell_0.5_μm_thick_by_direct_absorption_percent": 0.0}, "ground_state": {"method": "r²SCAN", "program": "dft", "energy_above_hull_meV_per_atom": 102, "magnetic_order": "none"}, "notes_on_the_results": {"notes": ["Every transition is moved up by 1.23 eV, which makes the least direct gap 5.93 eV, as in HSE06. The band gap in HSE06 is 5.69 eV, and without phonons nothing is absorbed between the two.", "The transition across r²SCAN's least direct gap, at Γ, is forbidden or nearly so: its Kane energy 2|p|²/m is under 0.01 eV. The first transition at that point whose mean Kane energy is 1 eV or more lies 0.55 eV higher.", "Direct absorption that is under 1 per μm, but can still matter in a thick piece, begins at the least direct gap of 5.93 eV.", "Some polarisation reaches 1 per μm at 6.43 eV, and at 7.01 eV all of them do, a spread of 0.58 eV. The first polarisation lies along b and the last at 17° from a, 90° apart.", "Up to 13 eV, the mean ε₂, smoothed, has a peak of 1.9 at 10.3 eV.", "The onsets share the error of HSE06's gap. In our tests on crystals other than halides to which it gave 4 to 6 eV, HSE06 missed 14 measured band gaps by 0.4 eV on average, nearly always too narrow, and 28 edges of absorption by as much, either way."]}, "run_times": {"this_property": ["HSE06 single point with band energies (20 atoms, 18 k-points, bands at 5 k-points): 20 s on 16 vCPUs (AMD EPYC).", "r²SCAN single point with independent-particle optics, 2 runs (20 atoms, 75 k-points): 33 s (1 k-point for the optics, 39 empty bands) and 8.0 min (62 empty bands) on 4 vCPUs (AMD EPYC).", "Together these used 39 vCPU-minutes."]}}